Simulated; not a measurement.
{"material": "amorphous Hf₅₅Y₃₉Al₆ oxide", "family": "amorphous high-κ oxides", "design": {"base": "Hf", "second": "Al", "second_percent": 6, "third": "Y", "third_percent": 39, "fourth": null, "fourth_percent": 0, "nitrogen": 0}, "nominal_atomic_percent": {"Al": 2.16, "Hf": 19.82, "O": 63.96, "Y": 14.05}, "method": "One cell of this glass, which learned potentials quenched from the melt and DFT then relaxed. One cell's values scatter about the glass's. Springs kept the hot anions from pairing. So fast a quench leaves more disorder than a real glass has, and the composition may really crystallise or unmix. VASP then calculated the cells in r²SCAN+rVV10 at one k-point, without spin. A cell counts as relaxed if no force is over 0.15 eV/Å. A learned potential proposes how the ions follow a strain or a field, and directions in which it slides are pinned. That can leave one cell's modulus a fifth too high. The moduli are Voigt's averages, an upper bound. Neighbours are counted within 1.32 times the cation's usual distance to its three nearest anions, and their means are over the cations. The mean bond length averages each kind of bond's median. The formation energy is from the elements' crystals and molecules, whose runs had their own cutoff and k-meshes, with no correction. The electrons' responses are plain r²SCAN's. The spectrum is of independent electrons on a finer mesh, with the empty bands raised by HSE06's shift. Tauc's line is fitted where α is 30,000 to 200,000 per cm, and no gap is given where it ends well below the cells' lowest transitions. The index is at 633 nm, from ε∞ in a finite field, with that spectrum's dispersion.", "check_against_measurements": {"summary": "Against measurements on dense films and bulk glasses of oxides and oxynitrides, this method's mean error, and its root-mean-square error in a change, were: density 1% low and 5% (45 cases); Young's modulus 18% low and 21% (29 cases); index 1% high and 3% (34 cases); dielectric constant κ 3% low and 37% (76 cases); Tauc gap 13% low and 23% (31 cases, and 1 with no value). Over amorphous materials of all sorts, they were 1% high and 2% for 50 bond lengths, and 1% high and 13% for 53 coordination numbers. No formation energy or thermal conductivity was compared.", "properties": {"density": {"bar": "met", "least_change_taken_as_resolved": "12%"}, "Young's modulus": {"bar": "missed, with an error in a change of 21% (23% among films), against a bar of 11% and 64% for predicting no change", "least_change_taken_as_resolved": "26%"}, "refractive index": {"bar": "missed, with an error in a change of 4.1% among films, against a bar of 3.5% and 19% for predicting no change", "least_change_taken_as_resolved": "7%"}, "dielectric constant κ": {"bar": "missed, with an error in a change of 37% (45% among films), against a bar of 15% and 90% for predicting no change", "least_change_taken_as_resolved": "57%"}, "Tauc gap": {"bar": "missed, with an error in a change of 23%, against a bar of 9% and 39% for predicting no change", "least_change_taken_as_resolved": "26%"}, "mean bond length": {"bar": "missed, with an error in a change of 2.7% among films, against a bar of 2% and 22% for predicting no change", "least_change_taken_as_resolved": "4%"}, "mean coordination number": {"bar": "missed, with an error in a change of 13% (15% among films), against a bar of 10% and 69% for predicting no change", "least_change_taken_as_resolved": "17%"}}}, "atoms_in_the_cell": {"Al": 2, "Hf": 19, "O": 62, "Y": 14}, "density_g_per_cm3": 7.447, "youngs_modulus_gpa": 147.356, "mean_coordination": 6.314, "mean_bond_length_angstrom": 2.177, "formation_energy_ev_per_atom": -3.777, "static_dielectric_constant": 16.639, "refractive_index": 2.019, "tauc_gap_ev": 5.355, "bulk_modulus_gpa": 115.796, "shear_modulus_gpa": 57.207, "electronic_dielectric_constant": 3.962, "hse06_gap_between_levels_at_gamma_ev": 5.005, "failures": [], "structure_from_the_learned_potential": {"cubic_cell_side_angstrom": 10.857, "positions_angstrom": {"Al": [[6.679, 9.725, 8.479], [2.848, 3.393, 1.895]], "Hf": [[1.337, 6.034, 3.523], [6.684, 8.632, 0.683], [10.366, 2.904, 1.007], [9.264, 9.676, 6.318], [10.321, 8.589, 1.531], [3.62, 8.123, 0.902], [9.474, 7.8, 9.207], [4.736, 10.515, 6.333], [7.276, 3.769, 4.158], [1.18, 8.12, 6.765], [5.488, 5.278, 6.278], [1.766, 4.385, 6.918], [3.472, 8.258, 4.511], [1.367, 9.93, 10.07], [6.977, 2.972, 0.998], [4.236, 4.452, 9.964], [10.614, 3.428, 4.215], [1.784, 2.313, 9.619], [6.923, 8.273, 3.8]], "O": [[5.439, 8.864, 7.681], [6.742, 10.24, 10.168], [4.163, 4.313, 1.159], [2.638, 4.459, 3.301], [6.955, 4.64, 2.247], [7.048, 10.002, 2.563], [1.556, 3.317, 0.648], [8.278, 7.904, 1.98], [3.85, 2.457, 9.662], [5.257, 4.02, 4.425], [5.568, 1.59, 0.901], [4.673, 9.849, 1.167], [10.016, 7.773, 7.013], [2.26, 4.318, 9.099], [3.114, 8.893, 6.505], [6.986, 2.145, 2.998], [3.176, 0.858, 6.411], [5.382, 9.149, 4.805], [9.6, 0.621, 7.381], [1.898, 6.344, 7.553], [10.371, 6.993, 0.156], [0.372, 9.847, 5.939], [10.696, 7.099, 2.801], [6.227, 4.101, 10.297], [1.319, 2.628, 5.24], [3.033, 6.489, 10.514], [10.727, 1.803, 10.255], [8.348, 9.346, 8.158], [0.02, 4.515, 2.452], [10.755, 1.928, 2.758], [1.66, 0.443, 8.666], [6.796, 6.232, 4.539], [7.813, 7.575, 10.208], [0.555, 5.106, 5.28], [10.096, 9.644, 10.49], [8.923, 4.191, 0.39], [8.084, 10.809, 5.215], [8.538, 8.243, 4.958], [3.152, 10.027, 3.577], [0.822, 2.864, 7.832], [2.25, 0.652, 0.289], [5.355, 1.048, 5.001], [5.226, 7.687, 10.555], [7.001, 3.741, 6.213], [1.544, 9.004, 1.127], [10.414, 10.181, 2.687], [1.588, 7.507, 4.891], [8.606, 1.657, 0.945], [7.186, 6.031, 7.291], [3.613, 4.052, 6.463], [4.298, 6.506, 5.152], [8.063, 2.494, 8.725], [9.794, 5.826, 8.713], [8.966, 2.435, 4.794], [5.56, 7.614, 2.284], [4.804, 5.511, 8.283], [3.249, 9.24, 9.891], [2.987, 7.116, 2.706], [3.219, 1.87, 2.74], [6.108, 0.411, 7.706], [0.867, 8.282, 8.888], [9.009, 4.878, 4.119]], "Y": [[4.019, 7.552, 8.572], [7.695, 1.697, 6.667], [4.541, 0.427, 10.305], [0.957, 0.98, 6.692], [8.939, 0.729, 9.632], [8.76, 6.284, 5.867], [7.895, 4.654, 8.968], [8.703, 0.651, 3.197], [3.629, 2.503, 4.913], [1.653, 0.195, 2.415], [5.221, 0.418, 2.83], [1.058, 6.04, 9.73], [8.993, 5.78, 1.938], [4.83, 5.575, 2.962]]}}, "structure_relaxed_by_dft": {"cubic_cell_side_angstrom": 10.821, "positions_angstrom": {"Al": [[6.654, 9.669, 8.465], [2.831, 3.384, 1.889]], "Hf": [[1.322, 6.014, 3.523], [6.644, 8.605, 0.695], [10.334, 2.883, 0.996], [9.23, 9.639, 6.29], [10.274, 8.562, 1.529], [3.587, 8.093, 0.901], [9.436, 7.768, 9.169], [4.724, 10.479, 6.318], [7.256, 3.766, 4.138], [1.183, 8.111, 6.752], [5.482, 5.277, 6.258], [1.754, 4.376, 6.895], [3.46, 8.235, 4.495], [1.351, 9.901, 10.037], [6.956, 2.961, 0.986], [4.219, 4.448, 9.939], [10.576, 3.414, 4.193], [1.784, 2.301, 9.578], [6.909, 8.248, 3.8]], "O": [[5.426, 8.814, 7.649], [6.731, 10.195, 10.147], [4.157, 4.289, 1.169], [2.619, 4.436, 3.309], [6.928, 4.635, 2.232], [7.026, 9.968, 2.543], [1.554, 3.318, 0.632], [8.249, 7.885, 1.979], [3.849, 2.451, 9.622], [5.246, 4.011, 4.426], [5.554, 1.577, 0.875], [4.669, 9.803, 1.154], [9.986, 7.757, 6.997], [2.262, 4.302, 9.049], [3.103, 8.882, 6.487], [6.955, 2.143, 2.978], [3.162, 0.86, 6.383], [5.369, 9.12, 4.8], [9.557, 0.617, 7.349], [1.911, 6.331, 7.525], [10.32, 6.953, 0.16], [0.374, 9.82, 5.899], [10.663, 7.076, 2.788], [6.201, 4.1, 10.269], [1.321, 2.65, 5.24], [3.02, 6.439, 10.498], [10.701, 1.759, 10.223], [8.324, 9.32, 8.14], [0.025, 4.494, 2.424], [10.735, 1.913, 2.75], [1.671, 0.43, 8.621], [6.788, 6.205, 4.51], [7.779, 7.534, 10.179], [0.508, 5.1, 5.281], [10.052, 9.602, 10.455], [8.885, 4.161, 0.367], [8.023, 10.752, 5.19], [8.547, 8.201, 4.923], [3.156, 10.003, 3.564], [0.797, 2.858, 7.816], [2.255, 0.653, 0.281], [5.367, 1.063, 5.01], [5.199, 7.647, 10.52], [7.013, 3.765, 6.205], [1.537, 8.975, 1.127], [10.375, 10.147, 2.688], [1.586, 7.469, 4.893], [8.583, 1.637, 0.949], [7.172, 6.062, 7.255], [3.606, 4.056, 6.45], [4.297, 6.499, 5.129], [8.009, 2.482, 8.704], [9.763, 5.789, 8.659], [8.932, 2.422, 4.78], [5.529, 7.597, 2.301], [4.815, 5.491, 8.262], [3.227, 9.198, 9.854], [2.961, 7.092, 2.699], [3.212, 1.866, 2.73], [6.074, 0.4, 7.718], [0.85, 8.241, 8.872], [8.99, 4.859, 4.068]], "Y": [[3.998, 7.522, 8.541], [7.636, 1.688, 6.641], [4.529, 0.417, 10.238], [0.942, 0.984, 6.666], [8.887, 0.711, 9.598], [8.769, 6.245, 5.845], [7.839, 4.652, 8.92], [8.665, 0.648, 3.178], [3.619, 2.503, 4.904], [1.649, 0.199, 2.405], [5.197, 0.426, 2.809], [1.044, 6.005, 9.698], [8.959, 5.766, 1.906], [4.821, 5.557, 2.952]]}}, "run_times": ["melt and quench on the learned potential PET-MAD-S 1.6 (with VASP's single points, to correct its pressure), 6 runs (97 to 100 atoms): 6,175 to 10,870 s each on 4 vCPUs (AMD EPYC).", "r²SCAN+rVV10 relaxation in VASP, 6 runs (97 to 100 atoms): 474 to 1,760 s each on 16 vCPUs (AMD EPYC).", "r²SCAN response to a field in VASP, 4 runs (97 to 100 atoms): 872 to 2,201 s each on 16 vCPUs (AMD EPYC, Intel Xeon).", "r²SCAN+rVV10 force constants in VASP, 4 runs (97 to 100 atoms): 725 to 944 s each on 16 vCPUs (AMD EPYC, Intel Xeon).", "r²SCAN+rVV10 elastic constants in VASP, 6 runs (97 to 100 atoms): 699 to 2,012 s each on 16 vCPUs (AMD EPYC, Intel Xeon).", "HSE06 levels in VASP, 4 runs (97 to 100 atoms): 222 to 334 s each on 16 vCPUs (AMD EPYC, Intel Xeon).", "r²SCAN optical spectrum in VASP, 4 runs (97 to 100 atoms): 671 to 1,182 s each on 16 vCPUs (AMD EPYC, Intel Xeon)."]}